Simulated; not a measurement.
{"material": "amorphous SiO₂/largely crystalline HfO₂ with an oxide layer of 75% Tl and 25% Al", "family": "dipole layers between amorphous silica and largely crystalline hafnia", "design": {"dopant": "Al", "codopant": "Tl", "share": 75}, "added_cations_1e14_per_cm2": {"Al": 1.81, "Tl": 5.44}, "method": "Learned potentials made this structure. NEP89 quenched the two films, and PET-MAD relaxed them, and then, with every mass set to 25 u, melted the middle of the stack at 5000 K, held it at 3200 K for 4.5 ps, cooled it to 1400 K in 9 ps and then to 100 K, and relaxed it. r²SCAN at 500 eV (PAW, Γ point, dipole correction) then relaxed it for up to 12 steps, towards 0.12 eV/Å. Atoms tagged 0 stayed where the potentials put them, and those tagged 2 moved as one body. The undoped stacks' and crystalline oxides' values were calculated beforehand in the DFT code, with the same PAW files. A threshold shift is the vacuum step of a blank, which is the same stack with a layer of HfO₂, less this stack's.", "check_against_measurements": "This method missed its check: for six elements, differences between mean shifts were 0.32 V off, where 0.25 was allowed and predicting no change gives 0.44. That supports a large change's direction, and not its size. The other quantities are unchecked. Measured with Al alone, in other stacks: +40 mV for each 10¹⁴/cm² (Suarez-Segovia et al., IEEE Electron Device Letters), and +0.12 V for 0.56 nm of its oxide (Zheng et al., IEEE Transactions on Electron Devices, 2022). No measured shift was compared for Tl.", "limits": "There is no silicon channel, gate metal or fixed charge, and the layer was put at the interface by hand. The potentials have no explicit long-range electrostatics. PET-MAD's energies favour large dipoles more than r²SCAN's do, so it probably exaggerates differences between layers. The slab's free faces can set its gap. The melt's height is fixed by an assumed volume for each oxide, which the added thickness mostly repeats.", "note": "This is one small glass. Its step scatters from glass to glass by 0.6 to 1.2 V, depending on the layer, so only the mean of many is a prediction. A state's shares are as the DFT code divides it among the atoms, and another division would give other shares.", "zero_of_the_shifts": "The blank only adds HfO₂ to HfO₂, which should shift nothing, yet its vacuum step lies 0.26 ± 0.05 V from that of the stack with no layer, for an unknown cause. So the zero of these shifts is unsure by about that much, and those from the blank were mostly more negative than the measured ones.", "threshold_shift_of_all_cells_V": {"mean": -1.077, "standard_error": 0.091, "cells": 123, "mean_from_the_stack_with_no_layer": -0.815}, "r2SCAN": {"vacuum_step_hafnia_less_silica_eV": 0.676, "slab_gap_eV": 2.976, "highest_filled_state_shares": {"O": 0.61, "Si": 0.0, "Hf": 0.06, "Tl": 0.34, "Al": 0.0}, "lowest_empty_state_shares": {"O": 0.46, "Si": 0.1, "Hf": 0.03, "Tl": 0.41, "Al": 0.0}, "threshold_shift_V": -2.015, "largest_force_left_eV_per_angstrom": 0.111, "dopants": {"Al": {"effective_coordination_number": 3.9, "oxygen_bond_angstrom": 1.765, "share_of_its_oxygens_on_Si": 0.75, "share_of_its_oxygens_on_Hf": 0.62}, "Tl": {"effective_coordination_number": 4.88, "oxygen_bond_angstrom": 2.747, "share_of_its_oxygens_on_Si": 0.53, "share_of_its_oxygens_on_Hf": 0.73}}, "Si_O_Si_bridges": 39, "oxygens_on_one_Si": 18, "O_O_bonds": 0}, "structure_from_the_learned_potentials": {"cell_angstrom": [10.5, 10.5, 29.0], "elements": "O Si O O O O Si O O O Si O O O Si O O Si O Si O Si O O O Si O Si Si O Si Si O O O O Si O O O O O Si O O O O O Si Si Si Si O O O O O O O O Si O O Si Si Si O O Si O Si O Hf O O O Hf Hf Hf O O O Hf Hf O O O Hf Hf O O Hf O O O O Hf O O Hf Hf Hf O O O O O O Hf O Hf O O O O O Hf O Hf Hf O Hf O Hf O O O O O O Hf O Hf O O O O O Hf Hf O O O O Tl O Tl Tl Al O Tl Tl O Al O O Tl O", "tags": "10101111011001011011101010001011110111000010000100101010010000010110110022222221112212211212111112211222112221112121212121212121221122121211121111111111111111", "positions_angstrom": [[7.712, 4.943, 11.835], [9.276, 6.598, 8.819], [1.44, 9.887, 10.401], [2.996, 5.014, 5.102], [8.266, 2.235, 10.735], [8.52, 10.306, 13.837], [5.081, 10.116, 17.41], [9.331, 2.281, 13.094], [1.563, 6.036, 6.833], [9.244, 6.287, 10.385], [0.549, 9.934, 11.806], [9.256, 2.443, 7.387], [2.486, 1.594, 8.827], [7.137, 10.255, 10.943], [8.118, 1.306, 7.276], [9.602, 0.215, 11.503], [5.621, 6.192, 12.686], [5.619, 5.34, 8.373], [3.462, 0.796, 11.144], [2.675, 0.306, 9.843], [3.102, 6.564, 17.63], [3.418, 9.474, 7.356], [2.227, 3.95, 10.86], [8.483, 7.932, 8.301], [4.111, 3.003, 12.471], [4.455, 5.193, 5.805], [5.246, 6.572, 5.443], [1.819, 4.564, 6.17], [4.661, 1.592, 11.904], [4.248, 5.209, 7.463], [2.712, 3.788, 12.45], [0.854, 3.382, 10.244], [4.316, 8.675, 17.523], [10.039, 3.969, 11.015], [0.328, 7.123, 8.766], [7.233, 7.527, 11.283], [9.587, 1.887, 11.549], [10.246, 8.535, 12.086], [0.644, 3.569, 8.674], [4.739, 2.2, 7.519], [10.146, 8.079, 6.392], [4.772, 8.794, 6.78], [6.24, 7.012, 13.996], [6.522, 4.073, 7.854], [7.016, 1.912, 6.242], [3.622, 9.763, 8.959], [6.17, 6.789, 7.901], [5.715, 1.93, 10.724], [5.922, 2.996, 6.763], [5.887, 7.631, 6.528], [7.097, 1.237, 10.274], [8.675, 8.676, 6.875], [1.585, 3.02, 13.384], [8.685, 10.321, 6.924], [0.568, 1.896, 10.793], [0.257, 4.085, 6.066], [2.465, 3.141, 6.691], [7.982, 1.648, 15.477], [2.119, 8.528, 7.209], [7.323, 1.287, 8.69], [10.026, 3.853, 7.52], [3.101, 0.407, 6.623], [5.366, 3.873, 5.503], [6.583, 6.029, 11.374], [0.922, 7.451, 7.272], [9.288, 5.262, 11.655], [7.732, 6.629, 14.443], [9.201, 5.213, 7.92], [9.093, 1.265, 14.377], [5.739, 5.507, 10.022], [3.167, 1.871, 7.371], [7.318, 8.254, 6.038], [9.63, 2.389, 22.368], [8.276, 9.392, 23.829], [3.025, 5.888, 23.839], [8.275, 5.888, 23.83], [9.643, 5.887, 22.362], [6.974, 4.136, 23.468], [9.643, 9.39, 22.36], [7.475, 5.964, 17.399], [9.128, 0.716, 17.964], [9.73, 9.372, 20.207], [1.728, 7.638, 23.468], [6.98, 7.639, 23.46], [4.319, 5.919, 20.16], [8.217, 0.652, 21.878], [5.826, 2.39, 23.896], [1.032, 4.994, 14.401], [0.156, 7.596, 19.711], [2.967, 4.131, 21.887], [3.901, 2.349, 20.267], [1.721, 0.64, 23.476], [1.76, 6.412, 19.668], [8.497, 8.74, 16.373], [9.706, 2.234, 20.284], [2.762, 1.479, 15.472], [7.839, 0.004, 16.674], [0.573, 2.389, 23.898], [5.496, 4.136, 22.084], [3.584, 7.543, 15.835], [3.267, 4.229, 19.675], [4.391, 5.889, 22.366], [0.247, 4.136, 22.085], [5.835, 5.894, 23.888], [6.297, 8.642, 13.598], [10.159, 5.352, 15.883], [2.979, 7.641, 21.884], [5.495, 0.643, 22.084], [4.379, 2.39, 22.375], [2.66, 5.253, 13.098], [10.337, 0.654, 19.427], [4.062, 3.588, 17.93], [5.836, 9.387, 23.89], [4.062, 0.759, 17.94], [5.506, 7.64, 22.072], [1.873, 9.17, 19.486], [6.974, 0.641, 23.467], [1.842, 4.03, 16.036], [4.39, 9.39, 22.368], [8.219, 9.154, 12.242], [3.017, 2.392, 23.856], [3.366, 7.664, 19.437], [8.218, 4.13, 21.88], [8.723, 6.776, 16.246], [0.584, 5.892, 23.892], [5.723, 10.358, 15.899], [3.024, 9.392, 23.84], [4.356, 9.38, 20.213], [0.247, 0.643, 22.085], [2.966, 0.652, 21.889], [3.141, 0.443, 19.764], [6.494, 10.224, 18.205], [1.722, 4.136, 23.475], [8.267, 2.39, 23.847], [1.868, 6.593, 15.367], [0.258, 7.639, 22.075], [10.376, 7.093, 17.78], [8.23, 7.641, 21.874], [2.593, 2.482, 17.142], [1.298, 5.65, 17.36], [1.584, 4.029, 18.587], [0.583, 9.386, 23.891], [0.028, 1.214, 15.098], [1.385, 0.12, 12.971], [6.917, 1.777, 19.877], [5.195, 0.653, 13.07], [8.987, 4.218, 18.904], [4.868, 8.66, 11.166], [1.539, 1.349, 14.24], [10.204, 5.63, 12.915], [7.014, 7.456, 19.589], [1.768, 6.975, 11.291], [5.193, 6.662, 15.183], [5.156, 9.918, 14.274], [9.531, 6.114, 20.274], [1.618, 1.307, 18.667], [6.123, 4.166, 16.299], [3.701, 9.04, 14.607]]}, "structure_after_r2SCAN": {"cell_angstrom": [10.5, 10.5, 29.0], "elements": "O Si O O O O Si O O O Si O O O Si O O Si O Si O Si O O O Si O Si Si O Si Si O O O O Si O O O O O Si O O O O O Si Si Si Si O O O O O O O O Si O O Si Si Si O O Si O Si O Hf O O O Hf Hf Hf O O O Hf Hf O O O Hf Hf O O Hf O O O O Hf O O Hf Hf Hf O O O O O O Hf O Hf O O O O O Hf O Hf Hf O Hf O Hf O O O O O O Hf O Hf O O O O O Hf Hf O O O O Tl O Tl Tl Al O Tl Tl O Al O O Tl O", "tags": "10101111011001011011101010001011110111000010000100101010010000010110110022222221112212211212111112211222112221112121212121212121221122121211121111111111111111", "positions_angstrom": [[7.59, 4.896, 11.783], [9.276, 6.598, 8.819], [1.334, 9.874, 10.29], [2.996, 5.014, 5.102], [8.075, 2.199, 10.826], [8.446, 10.202, 13.749], [4.749, 10.039, 17.325], [9.251, 2.18, 13.084], [1.563, 6.036, 6.833], [9.154, 6.281, 10.365], [0.415, 9.882, 11.686], [9.256, 2.443, 7.387], [2.486, 1.594, 8.827], [7.002, 10.186, 10.884], [8.118, 1.306, 7.276], [9.466, 0.154, 11.378], [5.451, 6.142, 12.631], [5.619, 5.34, 8.373], [3.296, 0.765, 11.168], [2.61, 0.281, 9.817], [2.807, 6.456, 17.522], [3.418, 9.474, 7.356], [2.109, 3.915, 10.88], [8.483, 7.932, 8.301], [4.024, 2.98, 12.426], [4.455, 5.193, 5.805], [5.246, 6.572, 5.443], [1.819, 4.564, 6.17], [4.536, 1.552, 11.867], [4.248, 5.209, 7.463], [2.599, 3.721, 12.464], [0.744, 3.358, 10.253], [3.947, 8.618, 17.382], [9.89, 3.935, 10.948], [0.328, 7.123, 8.766], [7.103, 7.469, 11.241], [9.451, 1.818, 11.528], [10.119, 8.48, 11.959], [0.644, 3.569, 8.674], [4.739, 2.2, 7.519], [10.146, 8.079, 6.392], [4.772, 8.794, 6.78], [6.036, 6.984, 13.95], [6.522, 4.073, 7.854], [7.016, 1.912, 6.242], [3.622, 9.763, 8.959], [6.17, 6.789, 7.901], [5.545, 1.832, 10.627], [5.922, 2.996, 6.763], [5.887, 7.631, 6.528], [6.973, 1.184, 10.256], [8.675, 8.676, 6.875], [1.461, 2.906, 13.318], [8.685, 10.321, 6.924], [0.414, 1.862, 10.735], [0.257, 4.085, 6.066], [2.465, 3.141, 6.691], [7.793, 1.512, 15.391], [2.119, 8.528, 7.209], [7.323, 1.287, 8.69], [10.026, 3.853, 7.52], [3.101, 0.407, 6.623], [5.366, 3.873, 5.503], [6.456, 5.981, 11.364], [0.922, 7.451, 7.272], [9.159, 5.226, 11.607], [7.545, 6.599, 14.313], [9.201, 5.213, 7.92], [8.967, 1.15, 14.359], [5.635, 5.467, 10.002], [3.167, 1.871, 7.371], [7.318, 8.254, 6.038], [9.188, 2.23, 22.264], [7.833, 9.234, 23.725], [2.582, 5.729, 23.735], [7.833, 5.729, 23.726], [9.201, 5.728, 22.258], [6.531, 3.977, 23.364], [9.2, 9.231, 22.256], [7.179, 5.85, 17.22], [8.806, 0.56, 17.898], [9.31, 9.202, 20.101], [1.286, 7.479, 23.365], [6.538, 7.48, 23.356], [3.918, 5.786, 20.073], [7.774, 0.494, 21.774], [5.383, 2.232, 23.793], [0.823, 4.891, 14.387], [-0.228, 7.45, 19.631], [2.524, 3.972, 21.784], [3.484, 2.194, 20.172], [1.278, 0.482, 23.372], [1.377, 6.234, 19.504], [8.167, 8.644, 16.274], [9.318, 2.073, 20.181], [2.612, 1.382, 15.387], [7.517, -0.108, 16.61], [0.13, 2.23, 23.794], [5.053, 3.977, 21.98], [3.306, 7.47, 15.73], [2.882, 4.086, 19.602], [3.948, 5.73, 22.262], [-0.195, 3.977, 21.981], [5.393, 5.735, 23.784], [6.076, 8.605, 13.532], [9.903, 5.224, 15.8], [2.537, 7.482, 21.78], [5.052, 0.484, 21.98], [3.936, 2.231, 22.271], [2.53, 5.168, 13.14], [9.992, 0.487, 19.374], [3.733, 3.475, 17.87], [5.394, 9.228, 23.786], [3.732, 0.67, 17.874], [5.063, 7.481, 21.968], [1.472, 9.003, 19.406], [6.531, 0.482, 23.363], [1.612, 3.928, 15.967], [3.948, 9.231, 22.264], [8.104, 9.086, 12.172], [2.574, 2.233, 23.753], [2.987, 7.514, 19.339], [7.775, 3.971, 21.776], [8.478, 6.679, 16.168], [0.141, 5.733, 23.788], [5.4, 10.31, 15.824], [2.582, 9.233, 23.736], [3.957, 9.221, 20.103], [-0.196, 0.484, 21.981], [2.523, 0.493, 21.785], [2.763, 0.297, 19.67], [6.154, 10.094, 18.132], [1.28, 3.977, 23.371], [7.825, 2.232, 23.744], [1.578, 6.539, 15.278], [-0.185, 7.48, 21.971], [10.051, 6.99, 17.677], [7.788, 7.482, 21.771], [2.301, 2.341, 17.078], [1.002, 5.542, 17.308], [1.238, 3.86, 18.476], [0.14, 9.227, 23.787], [-0.102, 1.111, 15.084], [1.206, 0.048, 12.886], [6.535, 1.646, 19.809], [5.075, 0.609, 13.021], [8.594, 4.036, 18.804], [4.75, 8.595, 11.16], [1.384, 1.252, 14.176], [10.073, 5.594, 12.854], [6.632, 7.363, 19.502], [1.719, 6.928, 11.477], [4.976, 6.638, 15.125], [4.896, 9.854, 14.198], [9.136, 5.963, 20.148], [1.259, 1.132, 18.556], [5.789, 4.066, 16.189], [3.452, 8.926, 14.437]]}, "run_times": ["melt and quench of 2 cells with the learned potential PET-MAD, 64 runs (158 atoms): 2,006 to 5,754 s each on 4 vCPUs (AMD EPYC, Intel Xeon).", "r²SCAN relaxation, 123 runs (158 atoms): 98 to 1,261 s each on 16 vCPUs (AMD EPYC, Intel Xeon).", "HSE06 single point, 4 runs (158 atoms): 378 to 661 s each on 16 vCPUs (AMD EPYC, Intel Xeon)."]}